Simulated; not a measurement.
{"formula": "CeMgNi2As2", "space_group": "P-3m1", "property": "electric field gradients and quadrupole couplings", "method": {"name": "r²SCAN", "program": "our DFT code", "known_error": "In our tests on 74 crystals, none a known magnet or with a U, 83 quadrupole couplings lay typically 10% from the measured ones, but small ones can be far off, and in four salts with nearly degenerate d orbitals Fe's Mössbauer splittings were mostly 1.6 to 3 times too large."}, "notes": ["The gradients are for atoms at rest. Vzz is the tensor's principal value of largest size. A coupling is the size of eQVzz/h, for the isotope's tabulated quadrupole moment Q (Stone, IAEA, INDC(NDS)-0833, 2021).", "Spin–orbit coupling is left out, which can move the gradients at and beside Ce. In our tests it moved some heavy elements' by next to nothing, and Bi's in Bi₂Se₃ by over half.", "The gradient at Ni is less sure than the known error says. In our repeats of gradients over 0.3 × 10²¹ V/m² that passed our other checks, our DFT code's and VASP's sizes differed by over a quarter at 17 of 48 sites of Ni and 12 of 44 of Ir, against 4% of all others.", "The gradients are those of the magnetic state, whose order, uneven filling of the orbitals or slight distortion can give a site a gradient or an asymmetry that the structure's symmetry forbids. Where it makes a site's atoms differ, the largest is given. An NQR line leaves out the hyperfine field of that order, which would split it.", "The remaining notes are on the crystal's structure and ground state.", "r²SCAN leaves the 4f electron of trivalent Ce at the Fermi level, which can make an insulator a metal. A partly filled 4f shell has several states in r²SCAN, and a calculation can end in one that is up to 0.1 eV per atom above the lowest.", "r²SCAN can give a metal moments that are too large, or that the real one lacks, and can choose the wrong order."], "caution": "Some of these results are doubtful; see the notes after them.", "values": {"sites": {"Ce": {"Vzz_1e21_V_per_m2": null}, "Mg": {"Vzz_1e21_V_per_m2": 0.5, "asymmetry": 0.0, "isotope": "25Mg", "quadrupole_coupling_size_MHz": 2.39, "highest_NQR_line_MHz": 0.716}, "Ni": {"Vzz_1e21_V_per_m2": 3.37, "asymmetry": 0.01, "isotope": "61Ni", "quadrupole_coupling_size_MHz": 13.2, "highest_NQR_line_MHz": 6.6}, "As": {"Vzz_1e21_V_per_m2": 4.05, "asymmetry": 0.0, "Vzz_axis": "along c", "isotope": "75As", "quadrupole_coupling_size_MHz": 30.5, "highest_NQR_line_MHz": 15.2}}}, "structure": {"cell": {"a": 4.105, "c": 6.925}, "sites": [["Ce", "1a", 0, 0, 0], ["Mg", "1b", 0, 0, 0.5], ["Ni", "2d", "1/3", "2/3", 0.325], ["As", "2d", "1/3", "2/3", 0.7254]], "relaxed_in": "r²SCAN", "starting_structure": "a calculated one from the Alexandria database"}, "ground_state": {"method": "r²SCAN", "program": "our DFT code", "energy_above_hull_meV_per_atom": 23, "magnetic_order": "antiferromagnetic"}, "notes_on_the_results": {"notes": ["In 10²¹ V/m², Vzz comes out as +1.07 (asymmetry 0.14) at Ce. That isn't given as a value, since the f shell may be partly filled, and this calculation can't be relied on for which of its orbitals are filled.", "By Löwdin's projections, As's p orbital along the axis of Vzz holds 1.37 electrons, and the two across it 1.39 each on average. These counts move charge from anions to cations, so they compare only between sites with like neighbours, and to about 0.03 electron. In our tests an imbalance of under 0.2 electron followed the gradient poorly.", "At Mg and Ni, a coarser mesh of k-points may change the gradient by up to a quarter, or by 0.04 × 10²¹ V/m² where it is small."]}, "run_times": {"this_property": ["Our DFT code, r²SCAN single point with electric field gradients, 2 runs (12 atoms, spin-polarised): 61 s (450 k-points) and 2.2 min (924 k-points) on 16 vCPUs (Intel Xeon).", "Our DFT code, r²SCAN single point (12 atoms, 504 k-points, spin-polarised): 1.9 min on 16 vCPUs (Intel Xeon).", "Together these used 81 vCPU-minutes."]}}